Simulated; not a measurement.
{"formula": "Cs2NiPu3O12", "space_group": "R-3m", "property": "relaxed structure and formation energy", "method": {"name": "r²SCAN", "program": "dft", "known_error": "On compounds of Pa to Cm in our tests, with or without rVV10, it missed over 50 measured formation enthalpies by 0.07 to 0.08 eV per atom and 147 volumes by 2.2% on average."}, "notes": ["A learned potential took the relaxation's first steps, and DFT finished it. No distortion of lower symmetry was looked for, except any that an order of spins or orbitals brings, so the crystal may be unstable against one.", "The values with spin–orbit coupling rest on a further run, with no atom moved and the spins started along c. All the others leave it out. With Pa to Cm we haven't tested the coupling's effect on the formation energy against measurement, and it can differ much between functionals and between programs.", "The hull is built from a list of measured and predicted phases of these elements, in the same method. Most of those were relaxed by a learned potential and then loosely by DFT, which in a few left the potential's cell as it was.", "In our tests the cohesive energies of 22 transition metals missed by 0.4 eV per atom on average, and a compound carries its elements' errors in proportion.", "In our tests the cohesive energies of Th to Cm missed by up to 1 eV per atom.", "The density takes Pu's mass number as 244.", "A label such as O1 counts that element's sites, in the structure's order.", "Our list of phases has no other structure of this formula, so none was compared.", "A partly filled 5f shell has several states in r²SCAN, and a calculation can end in one that is up to 0.1 eV per atom above the lowest, with another gap and another ranking of the magnetic orders.", "The moments on plutonium are the spins alone, without the orbital moment, which opposes the spin and is usually as large or larger. The real moments on plutonium, and their order, may be quite different, or they may vanish.", "Plutonium has no stable isotope, so this crystal is radioactive.", "With spin–orbit coupling a gap in r²SCAN is usually too narrow, so it needn't be nearer the real one than the gap without.", "r²SCAN can choose the wrong magnetic order, or give one to a crystal that really has none."], "structure": {"cell": {"a": 7.805, "c": 17.255}, "sites": [["Cs", "6c", 0, 0, 0.3744], ["Ni", "3a", 0, 0, 0], ["Pu", "9d", 0.5, 0, 0.5], ["O", "18h", 0.1229, 0.8771, 0.9355], ["O", "18h", 0.1294, 0.8706, 0.1955]], "relaxed_in": "r²SCAN", "before_relaxation": {"source": "a calculated one from the Alexandria database", "space_group": "R-3m", "cell": {"a": 7.88, "c": 17.689}, "sites": [["Cs", "6c", 0, 0, 0.3748], ["Ni", "3a", 0, 0, 0], ["Pu", "9d", 0.5, 0, 0.5], ["O", "18h", 0.1252, 0.8748, 0.9349], ["O", "18h", 0.1284, 0.8716, 0.1921]]}}, "values": {"formation_energy_eV_per_atom": -2.321, "energy_above_hull_meV_per_atom": 42, "cohesive_energy_eV_per_atom": 5.09, "band_gap_eV": 0.78, "gap_is_direct": true, "least_direct_gap_eV": 0.78, "density_g_per_cm3": 6.83, "volume_Å3_per_atom": 16.86, "magnetic_order": "ferromagnetic", "kind_of_order_is_decided_in_this_method": true, "net_moment_μB_per_formula_unit": 6.0, "formation_energy_with_spin_orbit_eV_per_atom": -2.411, "band_gap_with_spin_orbit_eV": 0.6, "dimensions_of_bonding": 3, "is_polar": false, "nearest_neighbours_Å": {"Pu–O": 1.86, "Ni–O": 2.0, "Cs–O": 3.22}, "neighbours": {"Cs": "9 O (3 at 3.22, 3 at 3.38 and 3 at 3.55 Å) [3 more O at 3.83 Å]", "Ni": "6 O at 2.00 Å [NiO₆ octahedron]", "Pu": "6 O (2 at 1.86 and 4 at 2.11 Å, the nearest two 180° apart) [PuO₆ octahedron, uneven bonds]", "O1": "1 Pu at 1.86 Å, 1 Ni at 2.00 Å and 1 Cs at 3.38 Å", "O2": "2 Pu at 2.11 Å (136° apart) and 2 Cs at 3.22 and 3.55 Å"}, "shortest_distances_of_other_pairs_Å": {"Ni–Pu": 3.65, "Pu–Pu": 3.9}, "lowest_mixture_of_other_formulas": [{"formula": "CsPuO4", "space_group": "P2_1/c", "share_of_atoms": 0.571, "formation_energy_eV_per_atom": -2.418, "structure_is_by_analogy": true}, {"formula": "PuO2", "space_group": "Fm-3m", "share_of_atoms": 0.214, "formation_energy_eV_per_atom": -3.581, "structure_is_from": "the Materials Project"}, {"formula": "Cs2Ni7O14", "space_group": "P-1", "share_of_atoms": 0.182, "formation_energy_eV_per_atom": -1.162, "structure_is_by_analogy": true}, {"formula": "O2", "space_group": "C2/m", "share_of_atoms": 0.032, "formation_energy_eV_per_atom": -0.028, "structure_is_from": "the Materials Project"}], "energy_above_that_mixture_meV_per_atom": 42}, "notes_on_the_results": {"notes": ["Through its 6 O, Ni shares corners with 6 Pu. Through its 6 O, Pu shares corners with 2 Ni and 4 Pu (Pu–O–Pu 136°). That count leaves out Cs.", "The formation energy is relative to bcc Cs, ferromagnetic fcc Ni, distorted δ-Pu (not its usual form, antiferromagnetic in r²SCAN, unlike the real metal) and O₂ molecules.", "The relaxed crystal is itself among the listed phases, one from Alexandria.", "A distortion to a lower symmetry strains the crystal by up to 1.1% and shifts atoms by up to 0.07 Å, which is averaged out in the structure that is given. Before that averaging, 2/3 of Pu has 6 O (2 at 1.87, 2 at 2.03 and 2 at 2.11 Å) and 1/3 has 6 O (2 at 1.84 and 4 at 2.18 Å); Ni has 6 O (4 at 1.99 and 2 at 2.02 Å).", "The band gap is direct, at the zone-boundary point k = (0.5, 0, 0.5). Both edges of the gap belong to the majority spin. r²SCAN puts the filled 5f levels of plutonium too high and the empty ones too low, so the real gap may be much wider than r²SCAN's, as it was by 1.5 to 2 eV in our tests of three dioxides. Here k is in the reciprocal axes of the conventional cell."]}, "run_times": {"relaxation_and_ground_state": ["The learned potential PET-OMat, first guess at the structure, which DFT may not use (18 atoms): 9 s on 4 vCPUs (AMD EPYC).", "r²SCAN single point, 4 runs (18 atoms): from 25 s (4×4×4 k-mesh, light settings) to 54 s (4×4×4 k-mesh, spin-polarised, light settings) on 4 vCPUs (Intel Xeon), summing to 2.6 min.", "r²SCAN single point, 20 runs (spin-polarised): from 29 s to 3.8 min (both of those: 36 atoms, 32 k-points, light settings) on 16 vCPUs (Intel Xeon), summing to 31 min.", "r²SCAN relaxation, 4 runs (spin-polarised): from 1.9 min (18 atoms, 5×5×5 k-mesh, 7 steps) to 20 min (36 atoms, 36 k-points, 8 steps) on 16 vCPUs (Intel Xeon), summing to 37 min.", "r²SCAN single point with band energies, 4 runs (18 atoms, spin-polarised): from 66 s (48 k-points, bands at 18 k-points) to 1.7 min (5×5×5 k-mesh, bands at 147 k-points) on 16 vCPUs (Intel Xeon), summing to 5.5 min.", "r²SCAN+SOC single point with band energies, 2 runs (18 atoms, 48 k-points): 3.4 min (bands at 18 k-points) and 11 min (with a search for the band edges over many further k-points) on 16 vCPUs (Intel Xeon).", "Together these used 24 vCPU-hours."]}}